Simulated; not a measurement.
{"formula": "Nb3S4", "space_group": "P-3m1", "property": "orbital make-up of the electronic states", "method": {"name": "r²SCAN+rVV10, with Löwdin's projections of the states", "program": "our DFT code", "known_error": "In our tests on 61 crystals, our DFT code and VASP agreed within 0.05 eV on a centre and 1 point on a share nine times in ten, but another choice of orbitals often changes a share by 10 to 60% of itself, and typically moves a centre by 0.1 eV, or by 0.3 for an early metal's d and 0.7 for a metal's p."}, "notes": ["Our DFT code projects the states on free atoms' orbitals, made orthogonal by Löwdin's method, and our own script averages over energy, so counts and shares are approximate.", "A shell's centre is the mean energy of the middle 80% of its filled states, over all its element's atoms, and its marks are the means around their 10% and 90% points. Its count includes its share of the bonds, so a formally empty shell has one too.", "Energies are from the Fermi level, and states are counted down to −17 eV. A shell may have gaps between its marks, so its centre is a mean and needn't be a level. Weight in a distant band can pull a mark far out, and the centre too.", "Densities of states are of both spins, and are converged to about 5%, except beside narrow peaks and in dips. Those at the Fermi level are averaged over about 0.1 eV, so beside a steep edge they take in its tail.", "The rest of the states lies in shells that aren't named, such as most elements' outer s, or in no orbital, as between the atoms. Most metals' empty p shells aren't projected on, so their neighbours' counts and shares take in part of that weight."], "caution": "The crystal's structure or ground state is in some doubt; see the notes after the results.", "structure": {"cell": {"a": 3.292, "c": 12.756}, "sites": [["Nb", "1a", 0, 0, 0], ["Nb", "2c", 0, 0, 0.2601], ["S", "2d", "1/3", "2/3", 0.1311], ["S", "2d", "1/3", "2/3", 0.383]], "relaxed_in": "r²SCAN+rVV10", "starting_structure": "a calculated one from the Alexandria database"}, "values": {"filled_shells": {"Nb 4d": {"electrons_per_atom": 4.3, "centre_eV": -3.45, "lower_mark_eV": null, "upper_mark_eV": -0.7}, "S 3p": {"electrons_per_atom": 4.3, "centre_eV": -4.77, "lower_mark_eV": -7.3, "upper_mark_eV": -2.1}}, "states_at_the_fermi_level_per_eV_per_atom": 0.3, "mean_states_per_eV_per_atom_in_ranges_from_the_fermi_level": {"−1.5 to 0 eV": 0.52, "−0.3 to 0 eV": 0.26, "0 to 0.3 eV": 0.36, "0 to 1.5 eV": 0.37}, "shares_at_the_fermi_level_percent": {"Nb 4d": 82, "S 3p": 13, "the rest": 5}, "states_at_the_fermi_level_per_eV_per_atom_of_its_element": {"Nb 4d": 0.57, "S 3p": 0.066}}, "ground_state": {"method": "r²SCAN+rVV10", "program": "our DFT code", "energy_above_hull_meV_per_atom": 54, "magnetic_order": "none"}, "notes_on_the_results": {"notes": ["Part of Nb 4d lies far down, among the s bands, which pull its lower mark down to −9.5 eV, so that isn't given as a value.", "Within 1.5 eV of the Fermi level the density of states, per eV and atom and averaged over about 0.1 eV, is highest (0.88) at −1.00 eV. It stays above half of that from −1.53 to −0.78 eV, which reaches beyond those 1.5 eV. Within 1.5 eV of the Fermi level it is lowest (0.25) at −0.20 eV.", "The remaining notes are on the crystal's structure and ground state.", "The crystal lies 54 meV per atom above another structure of this formula, one from the Materials Project in space group P6_3/m."]}, "run_times": {"this_property": ["Our DFT code, r²SCAN+rVV10 single point with density of states (7 atoms, 432 k-points, 3,174-point k-mesh for the density of states): 11 s on 16 vCPUs (AMD EPYC)."]}}